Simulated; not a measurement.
{"series": "on amorphous SiO₂ with 4.1 OH per nm²: Si(nPr)Cl₃ binds at O–H and loses L as HL", "what_changes": "which ligand L reacts", "about": "These values are gathered from the members' own records, and the series may have further members that aren't given here. A pair of members is compared in the methods that have both. The methods disagree on it if two put it in opposite orders, each by more than any stated margin, and it's otherwise too close to tell if one is within that margin. Signs are counted likewise. A percentage is null where the mean size is within the margin. Agreement between methods doesn't show that they're right.", "quantities": [{"quantity": "the barrier from the lowest earlier minimum on the surface to the saddle, in eV", "methods_and_checks": ["Plane-wave PAW DFT on slabs in the DFT code, with no zero-point terms. A learned potential proposed the structures, r²SCAN+rVV10 converged them, and any other method is a single point on those. This sort of step missed our check against measurements. Against 4 measured apparent activation energies, of silanes with silica's OH and of water with Al–CH₃, with zero-point terms added, r²SCAN+rVV10 was off by 0.27 eV on average (31% of their mean size), and too low in 2. On the same structures the error was 0.26 eV (30%) in HSE06-D3(BJ), 0.28 eV (33%) in rev-vdW-DF2, 0.48 eV (56%) in RPBE. Of 5 differences over 0.3 eV between those cases, r²SCAN+rVV10 had the right sign in 3, and was off by 0.45 eV (55%) on average. One reference was measured in supercritical CO₂, and one is our slope through two measured rates. No barrier of a metal precursor, or on a nitride, was checked. As a rough test of energies, one molecule's ligand exchanges in r²SCAN+rVV10 released this share of a whole cycle's measured heat, which includes the film's condensation: 72% for Al₂O₃. RPBE has no dispersion term, so can put a state that dispersion binds, as it does a large adsorbed molecule, far too high. The methods' agreement is therefore also counted without it. A value “on a cluster” is a hybrid's on the slab, corrected to the named method on a cluster that is cut from it, and so isn't independent of that hybrid's."], "members": [{"member": "Cl", "note": "Its own record lists a doubt. It lies at whichever site of one amorphous patch its own search chose, so a difference from another member can be that of their sites.", "r²SCAN+rVV10": 1.27, "CCSD(T) on a cluster": 1.42, "HSE06-D3(BJ)": 1.42, "rev-vdW-DF2": 1.27, "RPBE": 1.02, "ωB97M-V": 1.38}, {"member": "nPr", "note": "It lies at whichever site of one amorphous patch its own search chose, so a difference from another member can be that of their sites.", "r²SCAN+rVV10": 2.07, "CCSD(T) on a cluster": 2.31, "HSE06-D3(BJ)": 2.15, "rev-vdW-DF2": 2.06, "RPBE": 2.02, "ωB97M-V": 2.28}], "agreement": {"margin": 0.03, "all methods but CCSD(T) on a cluster and RPBE": {"on_each_member's_sign": {"agree": 2, "disagree": 0}, "on_each_pair's_order": {"agree": 1, "disagree": 0}}, "all methods": {"on_each_member's_sign": {"agree": 2, "disagree": 0}, "on_each_pair's_order": {"agree": 1, "disagree": 0}}, "HSE06-D3(BJ) against r²SCAN+rVV10": {"on_each_member's_sign": {"agree": 2, "disagree": 0}, "on_each_pair's_order": {"agree": 1, "disagree": 0}, "mean_difference": 0.115, "mean_absolute_difference_as_percent_of_the_mean_size": 6.9, "mean_absolute_difference_in_changes_between_members_as_percent_of_their_mean_size": 8.7}, "rev-vdW-DF2 against r²SCAN+rVV10": {"on_each_member's_sign": {"agree": 2, "disagree": 0}, "on_each_pair's_order": {"agree": 1, "disagree": 0}, "mean_difference": -0.005, "mean_absolute_difference_as_percent_of_the_mean_size": 0.3, "mean_absolute_difference_in_changes_between_members_as_percent_of_their_mean_size": 1.2}, "ωB97M-V against r²SCAN+rVV10": {"on_each_member's_sign": {"agree": 2, "disagree": 0}, "on_each_pair's_order": {"agree": 1, "disagree": 0}, "mean_difference": 0.16, "mean_absolute_difference_as_percent_of_the_mean_size": 9.6, "mean_absolute_difference_in_changes_between_members_as_percent_of_their_mean_size": 12.5}, "CCSD(T) on a cluster against r²SCAN+rVV10": {"on_each_member's_sign": {"agree": 2, "disagree": 0}, "on_each_pair's_order": {"agree": 1, "disagree": 0}, "mean_difference": 0.195, "mean_absolute_difference_as_percent_of_the_mean_size": 11.7, "mean_absolute_difference_in_changes_between_members_as_percent_of_their_mean_size": 11.3}, "RPBE against r²SCAN+rVV10": {"on_each_member's_sign": {"agree": 2, "disagree": 0}, "on_each_pair's_order": {"agree": 1, "disagree": 0}, "mean_difference": -0.15, "mean_absolute_difference_as_percent_of_the_mean_size": 9.0, "mean_absolute_difference_in_changes_between_members_as_percent_of_their_mean_size": 25.0}}}, {"quantity": "the largest rise on the whole way from the reactants to the products, any desorption included, in eV", "methods_and_checks": ["Plane-wave PAW DFT on slabs in the DFT code, with no zero-point terms. A learned potential proposed the structures, r²SCAN+rVV10 converged them, and any other method is a single point on those. This sort of step missed our check against measurements. Against 4 measured apparent activation energies, of silanes with silica's OH and of water with Al–CH₃, with zero-point terms added, r²SCAN+rVV10 was off by 0.27 eV on average (31% of their mean size), and too low in 2. On the same structures the error was 0.26 eV (30%) in HSE06-D3(BJ), 0.28 eV (33%) in rev-vdW-DF2, 0.48 eV (56%) in RPBE. Of 5 differences over 0.3 eV between those cases, r²SCAN+rVV10 had the right sign in 3, and was off by 0.45 eV (55%) on average. One reference was measured in supercritical CO₂, and one is our slope through two measured rates. No barrier of a metal precursor, or on a nitride, was checked. As a rough test of energies, one molecule's ligand exchanges in r²SCAN+rVV10 released this share of a whole cycle's measured heat, which includes the film's condensation: 72% for Al₂O₃. RPBE has no dispersion term, so can put a state that dispersion binds, as it does a large adsorbed molecule, far too high. The methods' agreement is therefore also counted without it. A value “on a cluster” is a hybrid's on the slab, corrected to the named method on a cluster that is cut from it, and so isn't independent of that hybrid's."], "members": [{"member": "Cl", "note": "Its own record lists a doubt. It lies at whichever site of one amorphous patch its own search chose, so a difference from another member can be that of their sites.", "r²SCAN+rVV10": 1.27, "CCSD(T) on a cluster": 1.42, "HSE06-D3(BJ)": 1.42, "rev-vdW-DF2": 1.27, "RPBE": 1.44, "ωB97M-V": 1.38}, {"member": "nPr", "note": "It lies at whichever site of one amorphous patch its own search chose, so a difference from another member can be that of their sites.", "r²SCAN+rVV10": 2.07, "CCSD(T) on a cluster": 2.31, "HSE06-D3(BJ)": 2.15, "rev-vdW-DF2": 2.06, "RPBE": 2.46, "ωB97M-V": 2.28}], "agreement": {"margin": 0.03, "all methods but CCSD(T) on a cluster and RPBE": {"on_each_member's_sign": {"agree": 2, "disagree": 0}, "on_each_pair's_order": {"agree": 1, "disagree": 0}}, "all methods": {"on_each_member's_sign": {"agree": 2, "disagree": 0}, "on_each_pair's_order": {"agree": 1, "disagree": 0}}, "HSE06-D3(BJ) against r²SCAN+rVV10": {"on_each_member's_sign": {"agree": 2, "disagree": 0}, "on_each_pair's_order": {"agree": 1, "disagree": 0}, "mean_difference": 0.115, "mean_absolute_difference_as_percent_of_the_mean_size": 6.9, "mean_absolute_difference_in_changes_between_members_as_percent_of_their_mean_size": 8.7}, "rev-vdW-DF2 against r²SCAN+rVV10": {"on_each_member's_sign": {"agree": 2, "disagree": 0}, "on_each_pair's_order": {"agree": 1, "disagree": 0}, "mean_difference": -0.005, "mean_absolute_difference_as_percent_of_the_mean_size": 0.3, "mean_absolute_difference_in_changes_between_members_as_percent_of_their_mean_size": 1.2}, "ωB97M-V against r²SCAN+rVV10": {"on_each_member's_sign": {"agree": 2, "disagree": 0}, "on_each_pair's_order": {"agree": 1, "disagree": 0}, "mean_difference": 0.16, "mean_absolute_difference_as_percent_of_the_mean_size": 9.6, "mean_absolute_difference_in_changes_between_members_as_percent_of_their_mean_size": 12.5}, "CCSD(T) on a cluster against r²SCAN+rVV10": {"on_each_member's_sign": {"agree": 2, "disagree": 0}, "on_each_pair's_order": {"agree": 1, "disagree": 0}, "mean_difference": 0.195, "mean_absolute_difference_as_percent_of_the_mean_size": 11.7, "mean_absolute_difference_in_changes_between_members_as_percent_of_their_mean_size": 11.3}, "RPBE against r²SCAN+rVV10": {"on_each_member's_sign": {"agree": 2, "disagree": 0}, "on_each_pair's_order": {"agree": 1, "disagree": 0}, "mean_difference": 0.28, "mean_absolute_difference_as_percent_of_the_mean_size": 16.8, "mean_absolute_difference_in_changes_between_members_as_percent_of_their_mean_size": 27.5}}}, {"quantity": "the saddle's energy from the gas, in eV", "methods_and_checks": ["Plane-wave PAW DFT on slabs in the DFT code, with no zero-point terms. A learned potential proposed the structures, r²SCAN+rVV10 converged them, and any other method is a single point on those. This sort of step missed our check against measurements. Against 4 measured apparent activation energies, of silanes with silica's OH and of water with Al–CH₃, with zero-point terms added, r²SCAN+rVV10 was off by 0.27 eV on average (31% of their mean size), and too low in 2. On the same structures the error was 0.26 eV (30%) in HSE06-D3(BJ), 0.28 eV (33%) in rev-vdW-DF2, 0.48 eV (56%) in RPBE. Of 5 differences over 0.3 eV between those cases, r²SCAN+rVV10 had the right sign in 3, and was off by 0.45 eV (55%) on average. One reference was measured in supercritical CO₂, and one is our slope through two measured rates. No barrier of a metal precursor, or on a nitride, was checked. As a rough test of energies, one molecule's ligand exchanges in r²SCAN+rVV10 released this share of a whole cycle's measured heat, which includes the film's condensation: 72% for Al₂O₃. RPBE has no dispersion term, so can put a state that dispersion binds, as it does a large adsorbed molecule, far too high. The methods' agreement is therefore also counted without it. A value “on a cluster” is a hybrid's on the slab, corrected to the named method on a cluster that is cut from it, and so isn't independent of that hybrid's."], "members": [{"member": "Cl", "note": "Its own record lists a doubt. It lies at whichever site of one amorphous patch its own search chose, so a difference from another member can be that of their sites.", "r²SCAN+rVV10": 0.46, "CCSD(T) on a cluster": 0.57, "HSE06-D3(BJ)": 0.47, "rev-vdW-DF2": 0.54, "RPBE": 1.44, "ωB97M-V": 0.5}, {"member": "nPr", "note": "It lies at whichever site of one amorphous patch its own search chose, so a difference from another member can be that of their sites.", "r²SCAN+rVV10": 1.27, "CCSD(T) on a cluster": 1.45, "HSE06-D3(BJ)": 1.22, "rev-vdW-DF2": 1.31, "RPBE": 2.46, "ωB97M-V": 1.41}], "agreement": {"margin": 0.03, "all methods but CCSD(T) on a cluster and RPBE": {"on_each_member's_sign": {"agree": 2, "disagree": 0}, "on_each_pair's_order": {"agree": 1, "disagree": 0}}, "all methods": {"on_each_member's_sign": {"agree": 2, "disagree": 0}, "on_each_pair's_order": {"agree": 1, "disagree": 0}}, "HSE06-D3(BJ) against r²SCAN+rVV10": {"on_each_member's_sign": {"agree": 2, "disagree": 0}, "on_each_pair's_order": {"agree": 1, "disagree": 0}, "mean_difference": -0.02, "mean_absolute_difference_as_percent_of_the_mean_size": 3.5, "mean_absolute_difference_in_changes_between_members_as_percent_of_their_mean_size": 7.4}, "rev-vdW-DF2 against r²SCAN+rVV10": {"on_each_member's_sign": {"agree": 2, "disagree": 0}, "on_each_pair's_order": {"agree": 1, "disagree": 0}, "mean_difference": 0.06, "mean_absolute_difference_as_percent_of_the_mean_size": 6.9, "mean_absolute_difference_in_changes_between_members_as_percent_of_their_mean_size": 4.9}, "ωB97M-V against r²SCAN+rVV10": {"on_each_member's_sign": {"agree": 2, "disagree": 0}, "on_each_pair's_order": {"agree": 1, "disagree": 0}, "mean_difference": 0.09, "mean_absolute_difference_as_percent_of_the_mean_size": 10.4, "mean_absolute_difference_in_changes_between_members_as_percent_of_their_mean_size": 12.3}, "CCSD(T) on a cluster against r²SCAN+rVV10": {"on_each_member's_sign": {"agree": 2, "disagree": 0}, "on_each_pair's_order": {"agree": 1, "disagree": 0}, "mean_difference": 0.145, "mean_absolute_difference_as_percent_of_the_mean_size": 16.8, "mean_absolute_difference_in_changes_between_members_as_percent_of_their_mean_size": 8.6}, "RPBE against r²SCAN+rVV10": {"on_each_member's_sign": {"agree": 2, "disagree": 0}, "on_each_pair's_order": {"agree": 1, "disagree": 0}, "mean_difference": 1.08, "mean_absolute_difference_as_percent_of_the_mean_size": 125.4, "mean_absolute_difference_in_changes_between_members_as_percent_of_their_mean_size": 25.9}}}, {"quantity": "the adsorption energy, in eV", "methods_and_checks": ["Plane-wave PAW DFT on slabs in the DFT code, with no zero-point terms. A learned potential proposed the structures, r²SCAN+rVV10 converged them, and any other method is a single point on those. This sort of step missed our check against measurements. Against 4 measured apparent activation energies, of silanes with silica's OH and of water with Al–CH₃, with zero-point terms added, r²SCAN+rVV10 was off by 0.27 eV on average (31% of their mean size), and too low in 2. On the same structures the error was 0.26 eV (30%) in HSE06-D3(BJ), 0.28 eV (33%) in rev-vdW-DF2, 0.48 eV (56%) in RPBE. Of 5 differences over 0.3 eV between those cases, r²SCAN+rVV10 had the right sign in 3, and was off by 0.45 eV (55%) on average. One reference was measured in supercritical CO₂, and one is our slope through two measured rates. No barrier of a metal precursor, or on a nitride, was checked. As a rough test of energies, one molecule's ligand exchanges in r²SCAN+rVV10 released this share of a whole cycle's measured heat, which includes the film's condensation: 72% for Al₂O₃. RPBE has no dispersion term, so can put a state that dispersion binds, as it does a large adsorbed molecule, far too high. The methods' agreement is therefore also counted without it. A value “on a cluster” is a hybrid's on the slab, corrected to the named method on a cluster that is cut from it, and so isn't independent of that hybrid's."], "members": [{"member": "Cl", "note": "Its own record lists a doubt. It lies at whichever site of one amorphous patch its own search chose, so a difference from another member can be that of their sites.", "r²SCAN+rVV10": -0.81, "CCSD(T) on a cluster": -0.85, "HSE06-D3(BJ)": -0.95, "rev-vdW-DF2": -0.73, "RPBE": 0.41, "ωB97M-V": -0.88}, {"member": "nPr", "note": "It lies at whichever site of one amorphous patch its own search chose, so a difference from another member can be that of their sites.", "r²SCAN+rVV10": -0.79, "CCSD(T) on a cluster": -0.86, "HSE06-D3(BJ)": -0.93, "rev-vdW-DF2": -0.74, "RPBE": 0.44, "ωB97M-V": -0.87}], "agreement": {"margin": 0.03, "all methods but CCSD(T) on a cluster and RPBE": {"on_each_member's_sign": {"agree": 2, "disagree": 0}, "on_each_pair's_order": {"agree": 0, "disagree": 0, "too_close_to_tell": 1}}, "all methods": {"on_each_member's_sign": {"agree": 0, "disagree": 2}, "on_each_pair's_order": {"agree": 0, "disagree": 0, "too_close_to_tell": 1}}, "HSE06-D3(BJ) against r²SCAN+rVV10": {"on_each_member's_sign": {"agree": 2, "disagree": 0}, "on_each_pair's_order": {"agree": 0, "disagree": 0, "too_close_to_tell": 1}, "mean_difference": -0.14, "mean_absolute_difference_as_percent_of_the_mean_size": 17.5, "mean_absolute_difference_in_changes_between_members_as_percent_of_their_mean_size": null}, "rev-vdW-DF2 against r²SCAN+rVV10": {"on_each_member's_sign": {"agree": 2, "disagree": 0}, "on_each_pair's_order": {"agree": 0, "disagree": 0, "too_close_to_tell": 1}, "mean_difference": 0.065, "mean_absolute_difference_as_percent_of_the_mean_size": 8.1, "mean_absolute_difference_in_changes_between_members_as_percent_of_their_mean_size": null}, "ωB97M-V against r²SCAN+rVV10": {"on_each_member's_sign": {"agree": 2, "disagree": 0}, "on_each_pair's_order": {"agree": 0, "disagree": 0, "too_close_to_tell": 1}, "mean_difference": -0.075, "mean_absolute_difference_as_percent_of_the_mean_size": 9.4, "mean_absolute_difference_in_changes_between_members_as_percent_of_their_mean_size": null}, "CCSD(T) on a cluster against r²SCAN+rVV10": {"on_each_member's_sign": {"agree": 2, "disagree": 0}, "on_each_pair's_order": {"agree": 0, "disagree": 0, "too_close_to_tell": 1}, "mean_difference": -0.055, "mean_absolute_difference_as_percent_of_the_mean_size": 6.9, "mean_absolute_difference_in_changes_between_members_as_percent_of_their_mean_size": null}, "RPBE against r²SCAN+rVV10": {"on_each_member's_sign": {"agree": 0, "disagree": 2}, "on_each_pair's_order": {"agree": 0, "disagree": 0, "too_close_to_tell": 1}, "mean_difference": 1.23, "mean_absolute_difference_as_percent_of_the_mean_size": 153.1, "mean_absolute_difference_in_changes_between_members_as_percent_of_their_mean_size": null}}}, {"quantity": "the reaction energy, in eV", "methods_and_checks": ["Plane-wave PAW DFT on slabs in the DFT code, with no zero-point terms. A learned potential proposed the structures, r²SCAN+rVV10 converged them, and any other method is a single point on those. This sort of step missed our check against measurements. Against 4 measured apparent activation energies, of silanes with silica's OH and of water with Al–CH₃, with zero-point terms added, r²SCAN+rVV10 was off by 0.27 eV on average (31% of their mean size), and too low in 2. On the same structures the error was 0.26 eV (30%) in HSE06-D3(BJ), 0.28 eV (33%) in rev-vdW-DF2, 0.48 eV (56%) in RPBE. Of 5 differences over 0.3 eV between those cases, r²SCAN+rVV10 had the right sign in 3, and was off by 0.45 eV (55%) on average. One reference was measured in supercritical CO₂, and one is our slope through two measured rates. No barrier of a metal precursor, or on a nitride, was checked. As a rough test of energies, one molecule's ligand exchanges in r²SCAN+rVV10 released this share of a whole cycle's measured heat, which includes the film's condensation: 72% for Al₂O₃. RPBE has no dispersion term, so can put a state that dispersion binds, as it does a large adsorbed molecule, far too high. The methods' agreement is therefore also counted without it. A value “on a cluster” is a hybrid's on the slab, corrected to the named method on a cluster that is cut from it, and so isn't independent of that hybrid's."], "members": [{"member": "Cl", "note": "Its own record lists a doubt. It lies at whichever site of one amorphous patch its own search chose, so a difference from another member can be that of their sites.", "r²SCAN+rVV10": -0.7, "HSE06-D3(BJ)": -0.81, "rev-vdW-DF2": -0.65, "RPBE": -0.02, "ωB97M-V": -0.76}, {"member": "nPr", "note": "It lies at whichever site of one amorphous patch its own search chose, so a difference from another member can be that of their sites.", "r²SCAN+rVV10": -1.43, "CCSD(T) on a cluster": -1.48, "HSE06-D3(BJ)": -1.47, "rev-vdW-DF2": -1.3, "RPBE": -0.86, "ωB97M-V": -1.43}], "agreement": {"margin": 0.03, "all methods but RPBE and CCSD(T) on a cluster": {"on_each_member's_sign": {"agree": 2, "disagree": 0}, "on_each_pair's_order": {"agree": 1, "disagree": 0}}, "all methods": {"on_each_member's_sign": {"agree": 1, "disagree": 0, "too_close_to_tell": 1}, "on_each_pair's_order": {"agree": 1, "disagree": 0}}, "HSE06-D3(BJ) against r²SCAN+rVV10": {"on_each_member's_sign": {"agree": 2, "disagree": 0}, "on_each_pair's_order": {"agree": 1, "disagree": 0}, "mean_difference": -0.075, "mean_absolute_difference_as_percent_of_the_mean_size": 7.0, "mean_absolute_difference_in_changes_between_members_as_percent_of_their_mean_size": 9.6}, "rev-vdW-DF2 against r²SCAN+rVV10": {"on_each_member's_sign": {"agree": 2, "disagree": 0}, "on_each_pair's_order": {"agree": 1, "disagree": 0}, "mean_difference": 0.09, "mean_absolute_difference_as_percent_of_the_mean_size": 8.5, "mean_absolute_difference_in_changes_between_members_as_percent_of_their_mean_size": 11.0}, "ωB97M-V against r²SCAN+rVV10": {"on_each_member's_sign": {"agree": 2, "disagree": 0}, "on_each_pair's_order": {"agree": 1, "disagree": 0}, "mean_difference": -0.03, "mean_absolute_difference_as_percent_of_the_mean_size": 2.8, "mean_absolute_difference_in_changes_between_members_as_percent_of_their_mean_size": 8.2}, "RPBE against r²SCAN+rVV10": {"on_each_member's_sign": {"agree": 1, "disagree": 0, "too_close_to_tell": 1}, "on_each_pair's_order": {"agree": 1, "disagree": 0}, "mean_difference": 0.625, "mean_absolute_difference_as_percent_of_the_mean_size": 58.7, "mean_absolute_difference_in_changes_between_members_as_percent_of_their_mean_size": 15.1}}}]}